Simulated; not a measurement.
{"formula": "Y3SiTe2", "space_group": "Immm", "property": "electron–phonon coupling and superconductivity", "method": {"name": "Harmonic phonons and their coupling to the electrons by linear response in PBEsol, with spin–orbit coupling, and then the isotropic Eliashberg equations, with an assumed μ* of 0.13, the conventional value (arXiv:cond-mat/9604124), which we take at the phonons' root mean square energy", "program": "dft", "known_error": "In our tests on 11 heavy superconductors it gave 0.4 to 3.4 times the measured transition temperatures, and typically 0.8 times."}, "notes": ["The mesh of phonons stands for a supercell 13 Å wide. The electrons' smearing of 0.4 eV, with which the phonons were calculated, can hide a weak charge-density wave. For the sums over the Fermi surface, the phonons and their coupling were interpolated onto a much denser mesh.", "A transition temperature of zero means that none was found down to 0.1 K.", "It's in PBEsol since we don't run r²SCAN's linear response with spin–orbit coupling."], "caution": "Some of these results are doubtful; see the notes after them.", "structure": {"cell": {"a": 4.247, "b": 6.022, "c": 13.027}, "sites": [["Y", "2a", 0, 0, 0], ["Y", "4i", 0, 0, 0.3546], ["Si", "2d", 0.5, 0, 0.5], ["Te", "4j", 0.5, 0, 0.1735]], "relaxed_in": "r²SCAN+rVV10", "starting_structure": "a calculated one, made by putting other elements into a structure from the Materials Project or the Crystallography Open Database and relaxing it with the learned potential PET-OMat"}, "values": {"electron_phonon_coupling_lambda": 0.24, "lambda_by_the_element_that_moves": {"Y": 0.12, "Si": 0.04, "Te": 0.08}, "three_lowest_branches_share_of_lambda_percent": 20, "most_strongly_coupled_share_of_the_zone_that_gives_half_of_lambda_percent": 40, "superconducting_temperature_K": 0.0, "superconducting_temperature_at_other_mu_star_K": {"0.10": 0, "0.16": 0}, "superconducting_temperature_anisotropic_K": 0.0, "sommerfeld_coefficient_with_phonon_enhancement_mJ_per_K2_per_mol_of_formula_units": 5.9, "states_of_both_spins_at_fermi_level_per_eV_per_atom": 0.34, "plasma_energy_eV": 3.7, "root_mean_square_fermi_speed_1e6_m_per_s": 0.64, "coupling_weighted_logarithmic_mean_phonon_energy_meV": 15, "coupling_weighted_root_mean_square_phonon_energy_meV": 19, "lambda_times_mean_square_phonon_energy_meV2": 88, "phonon_energy_below_which_half_of_lambda_lies_meV": 15, "highest_phonon_energy_meV": 39}, "ground_state": {"method": "r²SCAN+rVV10", "program": "dft", "energy_above_hull_meV_per_atom": 20, "magnetic_order": "none"}, "notes_on_the_results": {"notes": ["The values aren't for the structure given, but for the one to which it relaxes again in PBEsol without dispersion forces or spin–orbit coupling, where its volume is 3.2% smaller.", "With an eighth of the points on the mesh for the Fermi surface, λ comes out within 1%. The full mesh's density of states is within 3% of the converged one. The phonons' own mesh wasn't refined. The phonons were calculated directly at none of the wavevectors that would double the primitive cell, so an instability there could be missed.", "The remaining notes are on the crystal's structure and ground state.", "The crystal lies 20 meV per atom above another structure of this formula, one built by analogy with a form of Nd₃SiTe₂, in space group Fddd."]}, "run_times": {"this_property": ["PBEsol single point, 2 runs (6 atoms): 3 s (72 k-points) and 10 s (540 k-points) on 4 vCPUs (Intel Xeon 6975P-C).", "PBEsol relaxation (6 atoms, 240 k-points, 5 steps): 10 s on 4 vCPUs (Intel Xeon 6975P-C).", "PBEsol+SOC DFPT electron–phonon coupling with its ground state, Boltzmann resistivity and Eliashberg equations (6 atoms, 243 k-points, 9-point q-mesh, 4,608-point fine k- and q-mesh): 42 min on 60 vCPUs (AMD EPYC).", "Together these used 42 vCPU-hours."]}}